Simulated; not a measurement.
{"formula": "ScPtP", "space_group": "P-6m2", "property": "relaxed structure and formation energy", "method": {"name": "r²SCAN", "program": "dft", "known_error": "On compounds other than oxides and halides in our tests, it missed measured formation enthalpies by 0.06 eV per atom and volumes by 1.6% on average. Its competing phases and elements may have used any of our builds. Put on one zero, their energies agreed within 0.13 meV per atom in nine of ten, but about one magnetic run in fifty ended in another state."}, "notes": ["A learned potential took the relaxation's first steps, and DFT finished it. No distortion of lower symmetry was looked for, except any that an order of spins or orbitals brings, so the crystal may be unstable against one.", "The values with spin–orbit coupling rest on a further run, with no atom moved. All the others leave it out.", "The hull is built from a list of measured and predicted phases of these elements, in the same method. Most of those were relaxed by a learned potential and then loosely by DFT, which in a few left the potential's cell as it was.", "In our tests the cohesive energies of 22 transition metals missed by 0.4 eV per atom on average, and a compound carries its elements' errors in proportion.", "The states at the Fermi level are averaged over about 0.1 eV.", "The formation energy is relative to hcp Sc (ferromagnetic in r²SCAN, unlike the real metal; the moments lower that metal by about 40 meV per Sc atom), fcc Pt and black P (measured enthalpies usually start from red P or else from white P, which lies higher)."], "structure": {"cell": {"a": 4.019, "c": 3.637}, "sites": [["Sc", "1a", 0, 0, 0], ["Pt", "1d", "1/3", "2/3", 0.5], ["P", "1f", "2/3", "1/3", 0.5]], "relaxed_in": "r²SCAN", "before_relaxation": {"source": "a calculated one from the Alexandria database", "space_group": "P-6m2", "cell": {"a": 4.041, "c": 3.643}, "sites": [["Sc", "1a", 0, 0, 0], ["Pt", "1d", "1/3", "2/3", 0.5], ["P", "1f", "2/3", "1/3", 0.5]]}}, "values": {"formation_energy_eV_per_atom": -1.338, "energy_above_hull_meV_per_atom": 18, "cohesive_energy_eV_per_atom": 5.7, "band_gap_eV": 0.0, "states_at_fermi_level_per_eV_per_atom": 0.37, "unenhanced_sommerfeld_coefficient_mJ_per_K2_per_mol_of_atoms": 0.88, "density_g_per_cm3": 8.84, "volume_Å3_per_atom": 16.96, "magnetic_order": "none", "formation_energy_with_spin_orbit_eV_per_atom": -1.329, "band_gap_with_spin_orbit_eV": 0.0, "states_at_fermi_level_with_spin_orbit_per_eV_per_atom": 0.37, "dimensions_of_bonding": 3, "is_polar": false, "nearest_neighbours_Å": {"Pt–P": 2.32, "Sc–Pt": 2.95}, "neighbours": {"Sc": "6 Pt at 2.95 Å, 6 P at 2.95 Å and 2 Sc at 3.64 Å [ScP₆ trigonal prism]", "Pt": "3 P at 2.32 Å and 6 Sc at 2.95 Å [PtP₃ trigonal plane]", "P": "3 Pt at 2.32 Å and 6 Sc at 2.95 Å"}, "shortest_distances_of_other_pairs_Å": {"Pt–Pt": 3.64}, "lowest_mixture_of_other_formulas": [{"formula": "ScP", "space_group": "Fm-3m", "share_of_atoms": 0.476, "formation_energy_eV_per_atom": -1.693, "structure_is_from": "the Materials Project"}, {"formula": "ScPt3", "space_group": "Pm-3m", "share_of_atoms": 0.381, "formation_energy_eV_per_atom": -1.119, "structure_is_from": "the Materials Project"}, {"formula": "PtP2", "space_group": "Pa-3", "share_of_atoms": 0.143, "formation_energy_eV_per_atom": -0.794, "structure_is_from": "the Materials Project"}], "energy_above_that_mixture_meV_per_atom": 8}, "notes_on_the_results": {"notes": ["Through its 6 P, Sc shares faces with 2 Sc, edges with 6 Sc and 6 Pt, and corners with 12 Sc (Sc–P–Sc 134°) and 6 Pt. Through its 3 P, Pt shares edges with 6 Sc, and corners with 6 Sc and 6 Pt (Pt–P–Pt 120°).", "The crystal lies 18 meV per atom above another structure of this formula, one from the Materials Project in space group Pnma. That structure has a formation energy of −1.355 eV per atom and 15.8 Å³ per atom, and is listed with 12 atoms in its primitive cell. On its own mesh of k-points, that structure's gap is zero in r²SCAN. The Materials Project or the COD lists a sample in that space group.", "The relaxed crystal is itself among the listed phases, one built by analogy with a form of LuPtP.", "No lower state came from starting with parallel spins."]}, "run_times": {"relaxation_and_ground_state": ["The learned potential PET-MAD, first guess at the structure, which DFT may not use (3 atoms): 14 s on 4 vCPUs (AMD EPYC).", "r²SCAN single point, 4 runs (3 atoms): from 4 s (252 k-points, spin-polarised) to 9 s (810 k-points, spin-polarised, light settings) on 4 vCPUs, summing to 24 s.", "r²SCAN relaxation (3 atoms, 891 k-points, 5 steps): 8 s on 4 vCPUs (AMD EPYC).", "r²SCAN relaxation (3 atoms, 5,202 k-points, 5 steps): 21 s on 16 vCPUs (Intel Xeon).", "r²SCAN single point with band energies (3 atoms, 1,100 k-points, bands at 308 k-points): 8 s on 4 vCPUs (AMD EPYC).", "r²SCAN single point with density of states (3 atoms, 3,136 k-points): 14 s on 4 vCPUs (AMD EPYC).", "r²SCAN+SOC single point with density of states (3 atoms, 3,136 k-points): 10 s on 16 vCPUs (Intel Xeon).", "Together these used 13 vCPU-minutes."]}}